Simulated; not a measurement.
{"formula": "Y2Sc4S9", "space_group": "P-3c1", "property": "infrared spectrum", "method": {"name": "r²SCAN, from the harmonic vibrations at Γ and the Born charges", "program": "dft", "known_error": "In our tests of r²SCAN on 200 measured infrared and Raman lines of 41 crystals, half of the frequencies were within 1.6% and nine in ten within 7%, soft ones worst, but no intensity was compared with a measurement."}, "notes": ["By symmetry, the optical modes are 7A1g + 15Eg, seen in Raman spectra alone; 7A2u + 14Eu, seen in infrared spectra alone; and 7A1u + 8A2g, seen in neither.", "Only a few kinds of bond are examined in naming a mode's motion, so it may also stretch others.", "The lines are at their harmonic, transverse frequencies. Stability away from Γ wasn't calculated. Intensities are areas, averaged over directions and for a mole of the formula as it's written. A relative one has the largest as 100, and is null where symmetry forbids the line. Brackets give the direction of the field that is absorbed. Only the main shares of the kinetic energy are given.", "The remaining notes are on the crystal's structure and ground state.", "The gap in r²SCAN is typically 20 to 30% too narrow, by our tests."], "values": {"infrared_active_lines": 21, "strongest_line_cm-1": 258, "its_intensity_km_per_mol": 4598, "total_intensity_km_per_mol": 12333, "highest_polar_longitudinal_frequency_cm-1": 392, "lines": [{"frequency_cm-1": 61, "symmetry": "Eg", "relative_intensity": null, "raman_active": true, "kinetic_energy": "S 41%, Y 36%, Sc 24%"}, {"frequency_cm-1": 65, "symmetry": "Eu (⊥ c)", "relative_intensity": 0, "raman_active": false, "kinetic_energy": "S 40%, Y 32%, Sc 28%"}, {"frequency_cm-1": 91, "symmetry": "A2g", "relative_intensity": null, "raman_active": false, "kinetic_energy": "Y 72%, S 28%"}, {"frequency_cm-1": 97, "symmetry": "A2u (∥ c)", "relative_intensity": 0, "raman_active": false, "kinetic_energy": "Y 45%, S 35%, Sc 19%"}, {"frequency_cm-1": 98, "symmetry": "A1u", "relative_intensity": null, "raman_active": false, "kinetic_energy": "S 58%, Sc 36%"}, {"frequency_cm-1": 100, "symmetry": "Eg", "relative_intensity": null, "raman_active": true, "kinetic_energy": "Y 70%, S 22%"}, {"frequency_cm-1": 112, "symmetry": "A1g", "relative_intensity": null, "raman_active": true, "kinetic_energy": "S 44%, Sc 33%, Y 24%"}, {"frequency_cm-1": 118, "symmetry": "A2g", "relative_intensity": null, "raman_active": false, "kinetic_energy": "Sc 50%, S 50%"}, {"frequency_cm-1": 123, "symmetry": "Eu (⊥ c)", "relative_intensity": 0, "raman_active": false, "kinetic_energy": "Sc 51%, S 44%"}, {"frequency_cm-1": 131, "symmetry": "A1u", "relative_intensity": null, "raman_active": false, "kinetic_energy": "Y 64%, S 23%"}, {"frequency_cm-1": 138, "symmetry": "Eu (⊥ c)", "relative_intensity": 8, "raman_active": false, "kinetic_energy": "Y 41%, S 37%, Sc 22%"}, {"frequency_cm-1": 138, "symmetry": "Eg", "relative_intensity": null, "raman_active": true, "kinetic_energy": "Sc 48%, S 27%, Y 25%"}, {"frequency_cm-1": 143, "symmetry": "Eg", "relative_intensity": null, "raman_active": true, "kinetic_energy": "S 87%"}, {"frequency_cm-1": 150, "symmetry": "A1g", "relative_intensity": null, "raman_active": true, "kinetic_energy": "Y 41%, Sc 39%, S 20%"}, {"frequency_cm-1": 156, "symmetry": "Eg", "relative_intensity": null, "raman_active": true, "kinetic_energy": "S 82%"}, {"frequency_cm-1": 161, "symmetry": "A2g", "relative_intensity": null, "raman_active": false, "kinetic_energy": "Sc 68%, S 32%"}, {"frequency_cm-1": 164, "symmetry": "Eu (⊥ c)", "relative_intensity": 6, "raman_active": false, "kinetic_energy": "S 62%, Sc 32%"}, {"frequency_cm-1": 166, "symmetry": "Eu (⊥ c)", "relative_intensity": 9, "raman_active": false, "kinetic_energy": "S 51%, Y 42%"}, {"frequency_cm-1": 173, "symmetry": "A2u (∥ c)", "relative_intensity": 23, "raman_active": false, "kinetic_energy": "S 70%, Sc 26%"}, {"frequency_cm-1": 174, "symmetry": "Eg", "relative_intensity": null, "raman_active": true, "kinetic_energy": "S 62%, Sc 37%"}, {"frequency_cm-1": 178, "symmetry": "Eu (⊥ c)", "relative_intensity": 1, "raman_active": false, "kinetic_energy": "S 68%, Sc 24%"}, {"frequency_cm-1": 190, "symmetry": "A2g", "relative_intensity": null, "raman_active": false, "kinetic_energy": "S 78%, Y 17%"}, {"frequency_cm-1": 190, "symmetry": "A2u (∥ c)", "relative_intensity": 1, "raman_active": false, "kinetic_energy": "S 66%, Sc 22%"}, {"frequency_cm-1": 191, "symmetry": "Eu (⊥ c)", "relative_intensity": 12, "raman_active": false, "kinetic_energy": "S 52%, Sc 43%"}, {"frequency_cm-1": 198, "symmetry": "A1g", "relative_intensity": null, "raman_active": true, "kinetic_energy": "S 51%, Sc 37%"}, {"frequency_cm-1": 198, "symmetry": "Eg", "relative_intensity": null, "raman_active": true, "kinetic_energy": "Sc 49%, S 39%"}, {"frequency_cm-1": 203, "symmetry": "A1u", "relative_intensity": null, "raman_active": false, "kinetic_energy": "S 63%, Sc 32%"}, {"frequency_cm-1": 205, "symmetry": "A2g", "relative_intensity": null, "raman_active": false, "kinetic_energy": "S 58%, Sc 41%", "motion": "stretches Sc–S"}, {"frequency_cm-1": 213, "symmetry": "Eu (⊥ c)", "relative_intensity": 0, "raman_active": false, "kinetic_energy": "S 50%, Sc 36%"}, {"frequency_cm-1": 228, "symmetry": "A1g", "relative_intensity": null, "raman_active": true, "kinetic_energy": "Sc 61%, S 26%"}, {"frequency_cm-1": 231, "symmetry": "Eg", "relative_intensity": null, "raman_active": true, "kinetic_energy": "S 65%, Sc 29%", "motion": "stretches Y–S"}, {"frequency_cm-1": 235, "symmetry": "Eg", "relative_intensity": null, "raman_active": true, "kinetic_energy": "S 64%, Sc 27%"}, {"frequency_cm-1": 238, "symmetry": "A2u (∥ c)", "relative_intensity": 4, "raman_active": false, "kinetic_energy": "S 51%, Sc 42%"}, {"frequency_cm-1": 241, "symmetry": "Eg", "relative_intensity": null, "raman_active": true, "kinetic_energy": "S 73%, Sc 17%", "motion": "stretches Sc–S"}, {"frequency_cm-1": 243, "symmetry": "Eu (⊥ c)", "relative_intensity": 25, "raman_active": false, "kinetic_energy": "S 68%, Sc 29%", "motion": "stretches Sc–S and Y–S"}, {"frequency_cm-1": 243, "symmetry": "Eg", "relative_intensity": null, "raman_active": true, "kinetic_energy": "S 58%, Sc 37%", "motion": "stretches Sc–S"}, {"frequency_cm-1": 258, "symmetry": "Eu (⊥ c)", "relative_intensity": 100, "raman_active": false, "kinetic_energy": "S 64%, Sc 35%", "motion": "stretches Sc–S"}, {"frequency_cm-1": 258, "symmetry": "A2u (∥ c)", "relative_intensity": 61, "raman_active": false, "kinetic_energy": "S 74%, Sc 24%", "motion": "stretches Sc–S"}, {"frequency_cm-1": 261, "symmetry": "Eg", "relative_intensity": null, "raman_active": true, "kinetic_energy": "Sc 71%, S 24%", "motion": "stretches Sc–S"}, {"frequency_cm-1": 265, "symmetry": "Eu (⊥ c)", "relative_intensity": 2, "raman_active": false, "kinetic_energy": "S 50%, Sc 48%", "motion": "stretches Sc–S"}, {"frequency_cm-1": 273, "symmetry": "A1u", "relative_intensity": null, "raman_active": false, "kinetic_energy": "S 41%, Sc 38%, Y 21%", "motion": "stretches Y–S"}, {"frequency_cm-1": 277, "symmetry": "A1g", "relative_intensity": null, "raman_active": true, "kinetic_energy": "S 87%", "motion": "stretches Y–S and Sc–S"}, {"frequency_cm-1": 279, "symmetry": "Eu (⊥ c)", "relative_intensity": 13, "raman_active": false, "kinetic_energy": "S 89%", "motion": "stretches Sc–S"}, {"frequency_cm-1": 283, "symmetry": "Eg", "relative_intensity": null, "raman_active": true, "kinetic_energy": "S 84%, Sc 16%", "motion": "stretches Sc–S"}, {"frequency_cm-1": 287, "symmetry": "A1u", "relative_intensity": null, "raman_active": false, "kinetic_energy": "S 64%, Sc 35%"}, {"frequency_cm-1": 288, "symmetry": "Eu (⊥ c)", "relative_intensity": 0, "raman_active": false, "kinetic_energy": "S 91%", "motion": "stretches Y–S and Sc–S"}, {"frequency_cm-1": 292, "symmetry": "Eu (⊥ c)", "relative_intensity": 0, "raman_active": false, "kinetic_energy": "S 90%", "motion": "stretches Sc–S and Y–S"}, {"frequency_cm-1": 298, "symmetry": "A2g", "relative_intensity": null, "raman_active": false, "kinetic_energy": "S 89%", "motion": "stretches Sc–S"}, {"frequency_cm-1": 305, "symmetry": "A1g", "relative_intensity": null, "raman_active": true, "kinetic_energy": "S 92%", "motion": "stretches Sc–S"}, {"frequency_cm-1": 312, "symmetry": "Eg", "relative_intensity": null, "raman_active": true, "kinetic_energy": "S 87%", "motion": "stretches Sc–S and Y–S"}, {"frequency_cm-1": 312, "symmetry": "Eg", "relative_intensity": null, "raman_active": true, "kinetic_energy": "S 87%", "motion": "stretches Sc–S and Y–S"}, {"frequency_cm-1": 318, "symmetry": "A2u (∥ c)", "relative_intensity": 0, "raman_active": false, "kinetic_energy": "S 96%", "motion": "stretches Sc–S"}, {"frequency_cm-1": 320, "symmetry": "A1u", "relative_intensity": null, "raman_active": false, "kinetic_energy": "S 94%", "motion": "stretches Sc–S"}, {"frequency_cm-1": 341, "symmetry": "A2g", "relative_intensity": null, "raman_active": false, "kinetic_energy": "S 100%", "motion": "stretches Sc–S"}, {"frequency_cm-1": 358, "symmetry": "A1g", "relative_intensity": null, "raman_active": true, "kinetic_energy": "S 80%", "motion": "stretches Sc–S"}, {"frequency_cm-1": 372, "symmetry": "A2u (∥ c)", "relative_intensity": 0, "raman_active": false, "kinetic_energy": "S 63%, Sc 35%", "motion": "stretches Sc–S"}, {"frequency_cm-1": 376, "symmetry": "A2g", "relative_intensity": null, "raman_active": false, "kinetic_energy": "S 67%, Sc 25%", "motion": "stretches Sc–S"}, {"frequency_cm-1": 391, "symmetry": "A1u", "relative_intensity": null, "raman_active": false, "kinetic_energy": "S 57%, Sc 41%", "motion": "stretches Sc–S"}]}, "structure": {"cell": {"a": 6.603, "c": 17.906}, "sites": [["Y", "4c", 0, 0, 0.1485], ["Sc", "4d", "1/3", "2/3", 0.0118], ["Sc", "4d", "1/3", "2/3", 0.3191], ["S", "6f", 0.318, 0, 0.25], ["S", "12g", 0.0241, 0.3773, 0.9172]], "relaxed_in": "r²SCAN", "starting_structure": "a calculated one from the Alexandria database"}, "ground_state": {"method": "r²SCAN", "program": "dft", "energy_above_hull_meV_per_atom": 52, "magnetic_order": "none"}, "notes_on_the_results": {"notes": ["The Born charges, as means over directions and each element's atoms, are 4.10 for Y, 4.11 for Sc and −2.74 for S. A line's dipole needn't follow from the mean Born charges, since their principal values run from −3.89 to −1.52 for S."]}, "run_times": {"this_property": ["r²SCAN DFPT Γ-point phonons, permittivity and Born charges with their ground state (30 atoms, 36 k-points, further k-points of its own for the field's response): 3.5 min on 16 vCPUs (Intel Xeon)."]}}